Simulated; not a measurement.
{"material": "rutile SnO₂, stress-free", "wanted": "its energy against competing phases", "series": ["rutile MO₂, stress-free: M changes"], "method": "Plane-wave PAW DFT in VASP 6.6.1 (a patched build, r10), at 0 K and without spin, in a neutral periodic cell, Sn₈O₁₆. It has a cutoff of 600 eV, mostly the GW potentials, a correction for Pulay stress, and 16 k-points, moved a quarter of a step off Γ. The learned potential PET-MAD searched for distortions from 34 shaken starts, and PBEsol relaxed its lowest minimum. Each functional relaxed the atoms and the lattice itself, and went on downhill wherever a vibration at Γ was unstable, alone or with a strain, whose stiffness was taken from the learned potential. So only distortions with this cell's period were tried. Each other phase has its own search and relaxations, in a cell and on a k-mesh of its own. The brookite and α-PbO₂-type cells had no test of their vibrations in DFT. HSE06's energies are for the r²SCAN+rVV10 structures, as PBEsol's on a fine k-mesh plus the hybrid's change from it on a coarse one.", "definitions": "A formula unit is that of the undoped host, SnO₂, with its share of any added or missing atoms. Energies have no zero-point or thermal part, and no surfaces. A cell's framework is the bonds of the cations on Sn's sites, up to 1.3 times each one's mean length. The cell counts as its phase while it keeps most of the ideal framework's bonds, gains few others, and keeps roughly its shape, so it may be tilted, distorted, or rebuilt around a dopant. Coordinations are Hoppe's effective ones.", "known_errors": ["Against measurements, where the first method is judged by marks that were set beforehand.", "The enthalpy from undoped rutile to anatase, brookite and α-PbO₂-type TiO₂, in r²SCAN+rVV10, PBEsol, the LDA and HSE06: 3 changes are off by 169%, 287%, 240% and 305% of their mean size (mark 50%); the sign is right in 0, 0, 0 and 0 of 3 (mark 100%). That misses.", "In four cases, finer k-meshes moved these energies by up to 1.5 meV per formula unit (6% of that difference), and HSE06's by up to 4 meV (1% of that one).", "The learned potential slightly favours polar forms. Of the first 135 cells that were searched again from another seed, two ended lower, by 1 and 4 meV per formula unit. "], "the anatase phase's energy over the rutile one's, in meV per formula unit": {"r²SCAN+rVV10": 310.0, "PBEsol": 221.5, "LDA": 270.1, "HSE06": 199.1, "methods_agree_on_the_sign": "yes"}, "the brookite phase's energy over the rutile one's, in meV per formula unit": {"r²SCAN+rVV10": 205.2, "PBEsol": 169.2, "LDA": 190.1, "HSE06": 166.6, "methods_agree_on_the_sign": "yes"}, "the α-PbO₂-type phase's energy over the rutile one's, in meV per formula unit": {"r²SCAN+rVV10": 40.8, "PBEsol": 42.0, "LDA": 35.9, "HSE06": 57.6, "methods_agree_on_the_sign": "yes"}, "each_phase_in_r²SCAN+rVV10": {"rutile": {"space_group": "P4_2/mnm", "a_b_c_A": [4.747, 4.747, 3.201], "volume_per_formula_unit_A3": 36.07, "mean_bond_A_and_coordination": {"Sn": [2.061, 6.0]}, "framework's_bonds": {"ideal": 48, "lost": 0, "new": 0}, "largest_shift_from_an_ideal_site_A": 0.01, "HSE06_gap_eV": 2.91}, "anatase": {"space_group": "I4_1/amd", "a_b_c_A": [3.995, 3.995, 10.173], "volume_per_formula_unit_A3": 40.58, "mean_bond_A_and_coordination": {"Sn": [2.059, 6.0]}, "framework's_bonds": {"ideal": 48, "lost": 0, "new": 0}, "largest_shift_from_an_ideal_site_A": 0.04, "HSE06_gap_eV": 3.45}, "brookite": {"space_group": "Pbca", "a_b_c_A": [9.614, 5.73, 5.471], "volume_per_formula_unit_A3": 37.67, "mean_bond_A_and_coordination": {"Sn": [2.06, 6.0]}, "framework's_bonds": {"ideal": 48, "lost": 0, "new": 0}, "largest_shift_from_an_ideal_site_A": 0.08, "HSE06_gap_eV": 3.15}, "α-PbO₂-type": {"space_group": "Pbcn", "a_b_c_A": [4.722, 5.732, 5.23], "volume_per_formula_unit_A3": 35.39, "mean_bond_A_and_coordination": {"Sn": [2.063, 6.0]}, "framework's_bonds": {"ideal": 24, "lost": 0, "new": 0}, "largest_shift_from_an_ideal_site_A": 0.08, "HSE06_gap_eV": 3.2}}, "run_times": ["a search with the learned potential PET-MAD, 4 runs (12 to 24 atoms): 28 to 71 s each on 16 vCPUs (AMD EPYC).", "PBEsol permittivity and Born charges by perturbation theory in Quantum ESPRESSO (24 atoms): 2,470 s on 16 vCPUs (AMD EPYC).", "PBEsol forces on displaced atoms in Quantum ESPRESSO, 3 runs (24 atoms): 410 to 566 s each on 16 vCPUs (AMD EPYC)."]}